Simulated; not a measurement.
{"formula": "C5H12ClN", "space_group": "P2_1/c", "property": "relaxed structure and formation energy", "method": {"name": "r²SCAN+rVV10", "program": "dft", "known_error": "On molecular and organic crystals with hydrogen in our tests, none with a Hubbard U, it put 14 formation energies 0.1 eV per atom below their measured enthalpies, and made volumes 5% too small, on average. Its competing phases and elements may have used any of our builds. Put on one zero, their energies agreed within 0.13 meV per atom in nine of ten, but about one magnetic run in fifty ended in another state."}, "notes": ["The hull is built from a list of measured and predicted phases of these elements, in the same method. Most of those were relaxed by a learned potential and then loosely by DFT, which in a few left the potential's cell as it was.", "The formation energy leaves out zero-point energy, which matters with so much hydrogen, and in our tests those of compounds rich in N–H bonds lay 0.06 to 0.19 eV per atom below their measured enthalpies.", "The cohesive energy is relative to free atoms, and not to free molecules.", "An organic compound can lie far above the hull and still keep, since its bonds change only over high barriers.", "The groups are judged by their atoms' distances, and leave out bonds to metals.", "A label such as C1 counts that element's sites, in the structure's order.", "The formation energy is relative to graphite, H₂ molecules, N₂ molecules and Cl₂ molecules.", "In a crystal of molecules, the gap in r²SCAN+rVV10 was typically 35 to 45% narrower than by G₀W₀ in our tests."], "values": {"formation_energy_eV_per_atom": -0.262, "energy_above_hull_meV_per_atom": 97, "cohesive_energy_eV_per_atom": 4.09, "band_gap_eV": 4.97, "gap_is_direct": true, "least_direct_gap_eV": 4.97, "density_g_per_cm3": 1.22, "volume_Å3_per_atom": 8.69, "magnetic_order": "none", "covalent_groups_of_non_metals_per_formula_unit": {"C5H12N": 1}, "dimensions_of_bonding": 0, "is_polar": false, "nearest_neighbours_Å": {"H–N": 1.03, "C–H": 1.09, "C–C": 1.34, "H–Cl": 2.15}, "neighbours": {"C1 and C3": "3 H at 1.09 to 1.10 Å and 1 C at 1.50 Å", "C2": "3 C (1 at 1.34 and 2 at 1.50 Å)", "C4": "1 H at 1.09 Å and 2 C at 1.34 and 1.49 Å (C–C–C 127°)", "C5": "2 H at 1.09 Å (109° apart), 1 C at 1.49 Å and 1 N at 1.50 Å (C–C–N 110°)", "H1, H2, H3, H4, H5, H6, H7, H8 and H9": "1 C at 1.09 to 1.10 Å", "H10, H11 and H12": "1 N at 1.03 to 1.04 Å, facing 1 Cl at 2.15 to 2.20 Å (N–H···Cl 158 to 173°)", "N": "3 H (1 at 1.03 and 2 at 1.04 Å) and 1 C at 1.50 Å", "Cl": "3 H (1 at 2.15 and 2 at 2.20 Å)"}, "lowest_mixture_of_other_formulas": [{"formula": "CH4", "space_group": "I-43m", "share_of_atoms": 0.526, "formation_energy_eV_per_atom": -0.258, "structure_is_from": "the Materials Project"}, {"formula": "NH4Cl", "space_group": "P-43m", "share_of_atoms": 0.316, "formation_energy_eV_per_atom": -0.706, "structure_is_from": "the Materials Project"}, {"formula": "C", "share_of_atoms": 0.158}], "energy_above_that_mixture_meV_per_atom": 97}, "measured": ["Measured at 291 K: a = 14.129 Å, b = 5.887 Å, c = 8.834 Å and β = 94.32° (Kruszynski and Czestkowski, Acta Crystallographica E, 2001; COD 2200279). The relaxed volume is 9.8% smaller. In the measured cell, the relaxed fractional coordinates put the farthest atom 0.62 Å from its measured place.", "Measured: volume 9.64 Å³/atom (291 K, diffraction).", "Measured: volume 9.21 Å³/atom (173 K, diffraction)."], "structure": {"cell": {"a": 13.556, "b": 5.845, "c": 8.433, "beta": 98.5}, "sites": [["C", "4e", 0.0795, 0.1128, 0.328], ["C", "4e", 0.165, 0.0916, 0.2351], ["C", "4e", 0.164, 0.621, 0.6361], ["C", "4e", 0.2345, 0.2445, 0.7435], ["C", "4e", 0.3235, 0.2423, 0.6591], ["H", "4e", 0.0081, 0.1084, 0.248], ["H", "4e", 0.0786, -0.0314, 0.4106], ["H", "4e", 0.0834, 0.2297, 0.8979], ["H", "4e", 0.0968, 0.624, 0.5459], ["H", "4e", 0.1591, 0.7715, 0.7117], ["H", "4e", 0.2276, 0.0971, 0.8198], ["H", "4e", 0.2292, 0.6425, 0.5759], ["H", "4e", 0.3256, 0.1123, 0.079], ["H", "4e", 0.3279, 0.0837, 0.5916], ["H", "4e", 0.4182, 0.0986, 0.3455], ["H", "4e", 0.4224, 0.1119, 0.8522], ["H", "4e", 0.4796, 0.2456, 0.2196], ["N", "4e", 0.4171, 0.2465, 0.2778], ["Cl", "4e", 0.4035, 0.7441, 0.4263]], "relaxed_in": "r²SCAN+rVV10", "before_relaxation": {"source": "a measured one from the Crystallography Open Database", "space_group": "P2_1/c", "cell": {"a": 14.129, "b": 5.887, "c": 8.834, "beta": 94.32}, "sites": [["C", "4e", 0.0929, 0.124, 0.3573], ["C", "4e", 0.1777, 0.0984, 0.2638], ["C", "4e", 0.18, 0.6189, 0.675], ["C", "4e", 0.2443, 0.2462, 0.7669], ["C", "4e", 0.3314, 0.2496, 0.6816], ["H", "4e", 0.0356, 0.1142, 0.2921], ["H", "4e", 0.0937, 0.0052, 0.4318], ["H", "4e", 0.0957, 0.2312, 0.9073], ["H", "4e", 0.128, 0.6209, 0.5984], ["H", "4e", 0.1745, 0.7456, 0.7421], ["H", "4e", 0.2363, 0.1208, 0.8287], ["H", "4e", 0.2388, 0.629, 0.6277], ["H", "4e", 0.3301, 0.1179, 0.1162], ["H", "4e", 0.3326, 0.1156, 0.6179], ["H", "4e", 0.4179, 0.1205, 0.3442], ["H", "4e", 0.4202, 0.1327, 0.8458], ["H", "4e", 0.4694, 0.2427, 0.2333], ["N", "4e", 0.4184, 0.2446, 0.2868], ["Cl", "4e", 0.4112, 0.7447, 0.4325]]}}, "notes_on_the_results": {"notes": ["DFT reaches this structure both by itself and after a learned potential has taken the relaxation's first steps. No distortion of lower symmetry was looked for, except any that an order of spins or orbitals brings, so the crystal may be unstable against one.", "Its volume ends 10% smaller than in the measured structure from which it began. The calculation leaves out thermal and zero-point expansion.", "The strongest bonds, judged by their lengths, form separate C₅H₁₂N groups and single Cl atoms, and the shortest contact between those is H–Cl at 2.15 Å. Between atoms other than H it is N–Cl at 3.18 Å.", "Another structure of this formula, a measured one (COD 2214833) in space group P2_1/c too, made of separate Cl and C₅H₁₂N groups whose atoms are bonded differently, lies 48 meV per atom above the crystal.", "No moments survive from a start with parallel spins.", "The band gap is direct, at the zone-boundary point k = (0.5, 0.5, 0). Here k is in the reciprocal axes of the conventional cell."]}, "run_times": {"relaxation_and_ground_state": ["The learned potential PET-MAD, first guess at the structure, which DFT may not use (76 atoms): 21 s on 4 vCPUs (Intel Xeon).", "r²SCAN+rVV10 single point, 2 runs (76 atoms, 18 k-points, spin-polarised): 15 to 16 s each on 16 vCPUs (Intel Xeon).", "r²SCAN+rVV10 relaxation, 5 runs (76 atoms): from 15 s (18 k-points, 2 steps) to 74 s (18 k-points, 17 steps) on 16 vCPUs (Intel Xeon), summing to 3.1 min.", "r²SCAN+rVV10 single point with band energies, 2 runs (76 atoms, 18 k-points): 13 s (bands at 5 k-points) and 34 s (bands at 43 k-points) on 16 vCPUs (Intel Xeon).", "Together these used 72 vCPU-minutes."]}}